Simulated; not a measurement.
{"formula": "LiSrGaF6", "space_group": "P-31c", "property": "relaxed structure and formation energy", "method": {"name": "r²SCAN", "program": "dft", "known_error": "On oxides and halides in our tests, it missed measured formation enthalpies by 0.07 eV per atom and volumes by 1% on average. Its competing phases and elements may have used any of our builds. Put on one zero, their energies agreed within 0.13 meV per atom in nine of ten, but about one magnetic run in fifty ended in another state."}, "notes": ["A learned potential took the relaxation's first steps, and DFT finished it. No distortion of lower symmetry was looked for, except any that an order of spins or orbitals brings, so the crystal may be unstable against one.", "The hull is built from a list of measured and predicted phases of these elements, in the same method. Most of those were relaxed by a learned potential and then loosely by DFT, which in a few left the potential's cell as it was.", "The formation energy is relative to bcc Li, fcc Sr (ferromagnetic in r²SCAN, unlike the real metal; the moments lower that metal by about 8 meV per Sr atom), α-Ga and F₂ molecules.", "Our list of phases has no other structure of this formula, so none was compared.", "The relaxed crystal is itself among the listed phases, one from the Materials Project.", "The gap of a halide in r²SCAN is typically 25 to 35% too narrow, by our tests."], "structure": {"cell": {"a": 5.137, "c": 10.405}, "sites": [["Li", "2c", "1/3", "2/3", 0.25], ["Sr", "2b", 0, 0, 0], ["Ga", "2d", "2/3", "1/3", 0.25], ["F", "12i", 0.0176, 0.3786, 0.6462]], "relaxed_in": "r²SCAN", "before_relaxation": {"source": "a calculated one from the Materials Project", "space_group": "P-31c", "cell": {"a": 5.232, "c": 10.468}, "sites": [["Li", "2c", "1/3", "2/3", 0.25], ["Sr", "2b", 0, 0, 0], ["Ga", "2d", "2/3", "1/3", 0.25], ["F", "12i", 0.0189, 0.3778, 0.6453]]}}, "values": {"formation_energy_eV_per_atom": -3.445, "energy_above_hull_meV_per_atom": 0, "cohesive_energy_eV_per_atom": 4.72, "band_gap_eV": 7.5, "gap_is_direct": false, "least_direct_gap_eV": 7.54, "density_g_per_cm3": 3.89, "volume_Å3_per_atom": 13.21, "magnetic_order": "none", "dimensions_of_bonding": 3, "is_polar": false, "nearest_neighbours_Å": {"Ga–F": 1.89, "Li–F": 2.01, "Sr–F": 2.43}, "neighbours": {"Li": "6 F at 2.01 Å [LiF₆ octahedron, angles 78 to 95°]", "Sr": "6 F at 2.43 Å [SrF₆ octahedron, angles 85 to 95°]", "Ga": "6 F at 1.89 Å [GaF₆ octahedron, angles 84 to 95°]", "F": "1 Ga at 1.89 Å, 1 Li at 2.01 Å and 1 Sr at 2.43 Å"}, "shortest_distances_of_other_pairs_Å": {"Li–Ga": 2.97, "Li–Sr": 3.94, "Sr–Ga": 3.94}, "lowest_mixture_of_other_formulas": [{"formula": "SrGaF5", "space_group": "P2_1/c", "share_of_atoms": 0.518, "formation_energy_eV_per_atom": -3.512, "structure_is_by_analogy": true}, {"formula": "Li3GaF6", "space_group": "C2/c", "share_of_atoms": 0.37, "formation_energy_eV_per_atom": -3.096, "structure_is_from": "the Materials Project"}, {"formula": "SrF2", "space_group": "Fm-3m", "share_of_atoms": 0.111, "formation_energy_eV_per_atom": -4.24, "structure_is_from": "the Materials Project"}], "energy_above_that_mixture_meV_per_atom": -6}, "notes_on_the_results": {"notes": ["Through its 6 F, Li shares edges with 3 Ga, and corners with 6 Sr. Through its 6 F, Sr shares corners with 6 Li and 6 Ga. Through its 6 F, Ga shares edges with 3 Li, and corners with 6 Sr.", "No moments survive from a start with parallel spins.", "The band gap is indirect, from a point near k = (0.25, 0, 0) to Γ. The least direct gap lies at Γ. Here k is in the reciprocal axes of the conventional cell."]}, "run_times": {"relaxation_and_ground_state": ["The learned potential PET-MAD, first guess at the structure, which DFT may not use (18 atoms): 11 s on 4 vCPUs (AMD EPYC).", "r²SCAN single point, 2 runs (18 atoms): 8 s (48 k-points, spin-polarised) and 12 s (256 k-points) on 4 vCPUs (AMD EPYC).", "r²SCAN relaxation (18 atoms, 48 k-points, 5 steps): 18 s on 4 vCPUs (Intel Xeon).", "r²SCAN single point with band energies, 2 runs (18 atoms, 48 k-points): 7 s (bands at 15 k-points) and 21 s (bands at 35 k-points) on 4 vCPUs.", "Together these used 5.1 vCPU-minutes."]}}